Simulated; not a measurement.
{"series": "Ions by the loss of H from IrHFₙ, in the gas", "what_changes": "the number of F ligands, n", "about": "These values are gathered from the members' own records, and the series may have further members that aren't given here. A pair of members is compared in the methods that have both. The methods disagree on it if two put it in opposite orders, each by more than any stated margin, and it's otherwise too close to tell if one is within that margin. Signs are counted likewise. A percentage is null where the mean size is within the margin. Agreement between methods doesn't show that they're right.", "quantities": [{"quantity": "the threshold at 0 K of dissociative attachment, with the electron on what is lost, in eV", "methods_and_checks": ["A threshold is the least energy that an electron has to bring for the parts at rest, with no barrier or resonance calculated, and a negative one means that the step gives out energy. Single points in PySCF, in a triple-zeta basis with diffuse functions (quadruple zeta for CCSD(T)), on ωB97X-D3(BJ) structures, with a shared spin–orbit shift and, unless the value is vertical, zero-point energy. A member may never have been made. Each ion has the lowest form that any start reached. Other isomers weren't searched for, and may lie lower. Thresholds of attachment aren't checked against measurements."], "members": [{"member": "e⁻ + IrH → Ir + H⁻", "note": "The spin–orbit shift, which is only rough for a transition metal's ions, is 0.21 eV for this value.", "ωB97M-V": 2.27, "PBE0-D3(BJ)": 2.38, "r²SCAN-D4": 2.45, "B2GP-PLYP-D3(BJ)": 2.44, "CCSD(T)": 2.34}, {"member": "e⁻ + IrHF → IrF + H⁻", "note": "The spin–orbit shift, which is only rough for a transition metal's ions, is 0.32 eV for this value. The quartet of IrHF lies too close to its doublet to be sure of its spin.", "ωB97M-V": 2.08, "PBE0-D3(BJ)": 2.28, "r²SCAN-D4": 2.19, "B2GP-PLYP-D3(BJ)": 2.31, "CCSD(T)": 2.22}, {"member": "e⁻ + IrHF2 → IrF2 + H⁻", "ωB97M-V": 1.86, "PBE0-D3(BJ)": 2.14, "r²SCAN-D4": 2.48, "B2GP-PLYP-D3(BJ)": 2.21, "CCSD(T)": 2.1}, {"member": "e⁻ + IrHF3 → IrF3 + H⁻", "ωB97M-V": 1.69, "PBE0-D3(BJ)": 1.86, "r²SCAN-D4": 1.87, "B2GP-PLYP-D3(BJ)": 1.94, "CCSD(T)": 1.77}], "agreement": {"margin": 0.05, "all methods": {"on_each_member's_sign": {"agree": 4, "disagree": 0}, "on_each_pair's_order": {"agree": 4, "disagree": 1, "too_close_to_tell": 1}}, "PBE0-D3(BJ) against ωB97M-V": {"on_each_member's_sign": {"agree": 4, "disagree": 0}, "on_each_pair's_order": {"agree": 6, "disagree": 0}, "mean_difference": 0.19, "mean_absolute_difference_as_percent_of_the_mean_size": 9.6, "mean_absolute_difference_in_changes_between_members_as_percent_of_their_mean_size": 27.6}, "r²SCAN-D4 against ωB97M-V": {"on_each_member's_sign": {"agree": 4, "disagree": 0}, "on_each_pair's_order": {"agree": 4, "disagree": 1, "too_close_to_tell": 1}, "mean_difference": 0.273, "mean_absolute_difference_as_percent_of_the_mean_size": 13.8, "mean_absolute_difference_in_changes_between_members_as_percent_of_their_mean_size": 78.1}, "B2GP-PLYP-D3(BJ) against ωB97M-V": {"on_each_member's_sign": {"agree": 4, "disagree": 0}, "on_each_pair's_order": {"agree": 6, "disagree": 0}, "mean_difference": 0.25, "mean_absolute_difference_as_percent_of_the_mean_size": 12.7, "mean_absolute_difference_in_changes_between_members_as_percent_of_their_mean_size": 28.6}, "CCSD(T) against ωB97M-V": {"on_each_member's_sign": {"agree": 4, "disagree": 0}, "on_each_pair's_order": {"agree": 6, "disagree": 0}, "mean_difference": 0.133, "mean_absolute_difference_as_percent_of_the_mean_size": 6.7, "mean_absolute_difference_in_changes_between_members_as_percent_of_their_mean_size": 29.1}}}, {"quantity": "the threshold at 0 K of dissociative ionisation, in eV", "methods_and_checks": ["A threshold is the least energy that an electron has to bring for the parts at rest, with no barrier or resonance calculated, and a negative one means that the step gives out energy. Single points in PySCF, in a triple-zeta basis with diffuse functions (quadruple zeta for CCSD(T)), on ωB97X-D3(BJ) structures, with a shared spin–orbit shift and, unless the value is vertical, zero-point energy. A member may never have been made. Each ion has the lowest form that any start reached. Other isomers weren't searched for, and may lie lower. The check that follows covers only the members that are marked as within it. On 16 measured thresholds of dissociative ionisation (of halomethanes, three hydrides and three carbonyls), ωB97M-V is off by a mean of 0.25 eV (2.1%), which passes the limit of 3% that was set beforehand, as do its trends."], "members": [{"member": "e⁻ + IrH → Ir⁺ + H + 2 e⁻", "note": "The methods disagree on the spin of Ir⁺: the triplet is lower in ωB97M-V, by up to 0.13 eV. The relaxed Ir⁺ is taken as the quintet in every method. The spin–orbit shift, which is only rough for a transition metal's ions, is 0.15 eV for this value.", "ωB97M-V": 11.89, "PBE0-D3(BJ)": 11.82, "r²SCAN-D4": 11.97, "B2GP-PLYP-D3(BJ)": 11.76, "CCSD(T)": 11.73}, {"member": "e⁻ + IrHF → IrF⁺ + H + 2 e⁻", "note": "The quartet of IrHF lies too close to its doublet to be sure of its spin.", "ωB97M-V": 12.19, "PBE0-D3(BJ)": 12.2, "r²SCAN-D4": 12.36, "B2GP-PLYP-D3(BJ)": 12.25, "CCSD(T)": 12.31}, {"member": "e⁻ + IrHF2 → IrF2⁺ + H + 2 e⁻", "ωB97M-V": 13.32, "PBE0-D3(BJ)": 13.18, "r²SCAN-D4": 13.26, "B2GP-PLYP-D3(BJ)": 13.28, "CCSD(T)": 13.35}, {"member": "e⁻ + IrHF3 → IrF3⁺ + H + 2 e⁻", "note": "The methods disagree on the spin of IrF3⁺: the quartet is lower in PBE0-D3(BJ) and r²SCAN-D4, by up to 0.18 eV. The relaxed IrF3⁺ is taken as the doublet in every method. The spin–orbit shift, which is only rough for a transition metal's ions, is 0.36 eV for this value.", "ωB97M-V": 13.29, "PBE0-D3(BJ)": 13.18, "r²SCAN-D4": 13.18, "B2GP-PLYP-D3(BJ)": 13.19, "CCSD(T)": 13.32}], "agreement": {"margin": 0.05, "all methods": {"on_each_member's_sign": {"agree": 4, "disagree": 0}, "on_each_pair's_order": {"agree": 5, "disagree": 0, "too_close_to_tell": 1}}, "PBE0-D3(BJ) against ωB97M-V": {"on_each_member's_sign": {"agree": 4, "disagree": 0}, "on_each_pair's_order": {"agree": 5, "disagree": 0, "too_close_to_tell": 1}, "mean_difference": -0.0775, "mean_absolute_difference_as_percent_of_the_mean_size": 0.7, "mean_absolute_difference_in_changes_between_members_as_percent_of_their_mean_size": 9.1}, "r²SCAN-D4 against ωB97M-V": {"on_each_member's_sign": {"agree": 4, "disagree": 0}, "on_each_pair's_order": {"agree": 5, "disagree": 0, "too_close_to_tell": 1}, "mean_difference": 0.02, "mean_absolute_difference_as_percent_of_the_mean_size": 0.8, "mean_absolute_difference_in_changes_between_members_as_percent_of_their_mean_size": 18.2}, "B2GP-PLYP-D3(BJ) against ωB97M-V": {"on_each_member's_sign": {"agree": 4, "disagree": 0}, "on_each_pair's_order": {"agree": 5, "disagree": 0, "too_close_to_tell": 1}, "mean_difference": -0.0525, "mean_absolute_difference_as_percent_of_the_mean_size": 0.7, "mean_absolute_difference_in_changes_between_members_as_percent_of_their_mean_size": 11.7}, "CCSD(T) against ωB97M-V": {"on_each_member's_sign": {"agree": 4, "disagree": 0}, "on_each_pair's_order": {"agree": 5, "disagree": 0, "too_close_to_tell": 1}, "mean_difference": 0.005, "mean_absolute_difference_as_percent_of_the_mean_size": 0.7, "mean_absolute_difference_in_changes_between_members_as_percent_of_their_mean_size": 15.6}}}, {"quantity": "the threshold at 0 K of dissociative attachment, with the electron on what remains, in eV", "methods_and_checks": ["A threshold is the least energy that an electron has to bring for the parts at rest, with no barrier or resonance calculated, and a negative one means that the step gives out energy. Single points in PySCF, in a triple-zeta basis with diffuse functions (quadruple zeta for CCSD(T)), on ωB97X-D3(BJ) structures, with a shared spin–orbit shift and, unless the value is vertical, zero-point energy. A member may never have been made. Each ion has the lowest form that any start reached. Other isomers weren't searched for, and may lie lower. Thresholds of attachment aren't checked against measurements."], "members": [{"member": "e⁻ + IrH → Ir⁻ + H", "ωB97M-V": 1.63, "PBE0-D3(BJ)": 1.55, "r²SCAN-D4": 1.54, "B2GP-PLYP-D3(BJ)": 1.45, "CCSD(T)": 1.4}, {"member": "e⁻ + IrHF → IrF⁻ + H", "note": "The quartet of IrHF lies too close to its doublet to be sure of its spin.", "ωB97M-V": 1.24, "PBE0-D3(BJ)": 1.13, "r²SCAN-D4": 1.09, "B2GP-PLYP-D3(BJ)": 1.07, "CCSD(T)": 1.03}, {"member": "e⁻ + IrHF2 → IrF2⁻ + H", "ωB97M-V": 0.12, "PBE0-D3(BJ)": 0.17, "r²SCAN-D4": 0.35, "B2GP-PLYP-D3(BJ)": 0.0, "CCSD(T)": 0.04}, {"member": "e⁻ + IrHF3 → IrF3⁻ + H", "note": "The doublet of IrF3⁻ lies too close to its quartet to be sure of its spin.", "ωB97M-V": -0.49, "PBE0-D3(BJ)": -0.39, "r²SCAN-D4": -0.23, "B2GP-PLYP-D3(BJ)": -0.5, "CCSD(T)": -0.52}], "agreement": {"margin": 0.05, "all methods": {"on_each_member's_sign": {"agree": 3, "disagree": 0, "too_close_to_tell": 1}, "on_each_pair's_order": {"agree": 6, "disagree": 0}}, "PBE0-D3(BJ) against ωB97M-V": {"on_each_member's_sign": {"agree": 4, "disagree": 0}, "on_each_pair's_order": {"agree": 6, "disagree": 0}, "mean_difference": -0.01, "mean_absolute_difference_as_percent_of_the_mean_size": 9.8, "mean_absolute_difference_in_changes_between_members_as_percent_of_their_mean_size": 10.2}, "r²SCAN-D4 against ωB97M-V": {"on_each_member's_sign": {"agree": 4, "disagree": 0}, "on_each_pair's_order": {"agree": 6, "disagree": 0}, "mean_difference": 0.0625, "mean_absolute_difference_as_percent_of_the_mean_size": 21.0, "mean_absolute_difference_in_changes_between_members_as_percent_of_their_mean_size": 20.7}, "B2GP-PLYP-D3(BJ) against ωB97M-V": {"on_each_member's_sign": {"agree": 3, "disagree": 0, "too_close_to_tell": 1}, "on_each_pair's_order": {"agree": 6, "disagree": 0}, "mean_difference": -0.12, "mean_absolute_difference_as_percent_of_the_mean_size": 13.8, "mean_absolute_difference_in_changes_between_members_as_percent_of_their_mean_size": 7.5}, "CCSD(T) against ωB97M-V": {"on_each_member's_sign": {"agree": 3, "disagree": 0, "too_close_to_tell": 1}, "on_each_pair's_order": {"agree": 6, "disagree": 0}, "mean_difference": -0.137, "mean_absolute_difference_as_percent_of_the_mean_size": 15.8, "mean_absolute_difference_in_changes_between_members_as_percent_of_their_mean_size": 9.8}}}]}